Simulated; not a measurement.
{"formula": "Au2O3", "space_group": "Fdd2", "property": "electric field gradients and quadrupole couplings", "method": {"name": "r²SCAN", "program": "dft", "known_error": "These runs use's own PAW data, which differ from the ground state's."}, "notes": ["The gradients are for atoms at rest. Vzz is the tensor's principal value of largest size. A coupling is the size of eQVzz/h, for the isotope's tabulated quadrupole moment Q (Stone, IAEA, INDC(NDS)-0833, 2021). A site's number counts its element's sites in the structure's order.", "Spin–orbit coupling is left out, which can move the gradients at and beside Au. In our tests it moved some heavy elements' by next to nothing, and Bi's in Bi₂Se₃ by over half.", "The remaining notes are on the crystal's structure and ground state.", "In our tests on compounds of Rh, Ir, Pd, Pt or Au with oxygen or a halogen, the gap in r²SCAN was typically 30 to 50% narrower than HSE06's, which may itself be too wide."], "structure": {"cell": {"a": 10.534, "b": 12.867, "c": 3.911}, "sites": [["Au", "16b", 0.1167, 0.2045, 0], ["O", "8a", 0, 0, 0.0648], ["O", "16b", 0.0187, 0.3321, 0.1348]], "relaxed_in": "r²SCAN", "starting_structure": "a measured one from the Crystallography Open Database"}, "values": {"sites": {"Au": {"Vzz_1e21_V_per_m2": 3.67, "asymmetry": 0.39, "Vzz_axis": "at 34° to its shortest bond (to O)", "isotope": "197Au", "quadrupole_coupling_size_MHz": 48.6, "highest_NQR_line_MHz": 24.9}, "O1": {"Vzz_1e21_V_per_m2": -19.6, "asymmetry": 0.31, "isotope": "17O", "quadrupole_coupling_size_MHz": 12.1, "highest_NQR_line_MHz": 3.57}, "O2": {"Vzz_1e21_V_per_m2": -13.2, "asymmetry": 0.16, "isotope": "17O", "quadrupole_coupling_size_MHz": 8.16, "highest_NQR_line_MHz": 2.44}}}, "ground_state": {"method": "r²SCAN", "program": "dft", "energy_above_hull_meV_per_atom": 0, "magnetic_order": "none"}, "notes_on_the_results": {"notes": ["By Löwdin's projections in the DFT code, Au's d orbitals hold 9.00 electrons, and dxy + dx²−y² − (dxz + dyz)/2 − dz² is +0.03, with z along the axis of Vzz. These counts move charge from anions to cations, so they compare only between sites with like neighbours, and to about 0.03 electron. A positive imbalance makes Vzz more positive, but uneven p orbitals, which aren't counted, often outweigh it.", "The gradient at Au is less sure than the known error says. Those of linear gold(I) were 11 to 38% too small, and those of square-planar gold(III) up to 1.9 mm/s off, most of all where the measured one is near zero."]}, "run_times": {"this_property": ["r²SCAN single point with electric field gradients (10 atoms, 375 k-points): 20 s on 4 vCPUs (Intel Xeon).", "r²SCAN single point (10 atoms, 375 k-points): 11 s on 4 vCPUs (AMD EPYC).", "Together these used 2.1 vCPU-minutes."]}}